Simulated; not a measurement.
{"series": "On surfaces of ZnF₂, a metal atom takes 2 acac in exchange for the surface's halide", "what_changes": "the face or the site", "about": "These values are gathered from the members' own records, and the series may have further members that aren't given here. A pair of members is compared in the methods that have both. The methods disagree on it if two put it in opposite orders, each by more than any stated margin, and it's otherwise too close to tell if one is within that margin. Signs are counted likewise. A percentage is null where the mean size is within the margin. Agreement between methods doesn't show that they're right.", "quantities": [{"quantity": "the energy to take up the last ligand from its acid, in eV", "methods_and_checks": ["A model of a step in thermal atomic layer etching. Materials and reagents are varied systematically, so this pair needn't be a known or workable etch. Each value is the energy of its equation's right side less the left, so a large positive one is a very unfavourable step. What isn't in square brackets is a gas. Each gas is the one written molecule, though some would condense or form dimers, as those of Al and Ga do strongly. Plane-wave PAW DFT, with no zero-point terms. Learned potentials proposed the structures, r²SCAN+rVV10 converged them, and any other method is a single point on those. RPBE has no dispersion term, so can put a state that dispersion binds, as it does a large adsorbed molecule, far too high. This sort missed our check against the temperatures at which chlorosilanes and TiCl₄ begin to etch fluoride powders, which tests only an order. Over 17 cases, the energy of an atom's whole removal from one flat face in r²SCAN+rVV10 put 28 of 38 like pairs (74%) in the measured order, where the mark was 75% and chance gives 50%. Those cases rest on seven slabs, and no other ligand or sort of surface was tested. With two or more ligands on the atom, one search alone can miss a far lower form. "], "members": [{"member": "ZnF₂(101)", "note": "[Zn with 1 acac] + Hacac → [Zn with 2 acac] + HF. acac is acetylacetonate. By a learned potential, the surface with 2 acac on its Zn atom and 2 F fewer is metastable by about 0.4 eV.", "r²SCAN+rVV10": -0.22, "HSE06-D3(BJ)": -0.14, "rev-vdW-DF2": -0.08, "RPBE": 1.06, "ωB97M-V": -0.29}, {"member": "ZnF₂(110)", "note": "[Zn with 1 acac] + Hacac → [Zn with 2 acac] + HF. With 2 acac, 1 of the surface's own F has gone to a new site, and that state's energy includes this, on which the methods can differ much. acac is acetylacetonate.", "r²SCAN+rVV10": -0.13, "HSE06-D3(BJ)": 0.02, "rev-vdW-DF2": 0.01, "RPBE": 1.46, "ωB97M-V": -0.19}, {"member": "ZnF₂(110) with one added ZnF₂ unit", "note": "[Zn with 1 acac] + Hacac → [Zn with 2 acac] + HF. With 2 acac, the Zn atom has moved 3.0 Å from its site. acac is acetylacetonate.", "r²SCAN+rVV10": -0.51, "HSE06-D3(BJ)": -0.4, "rev-vdW-DF2": -0.27, "RPBE": 0.93, "ωB97M-V": -0.57}], "agreement": {"margin": 0.03, "all methods but RPBE": {"on_each_member's_sign": {"agree": 2, "disagree": 0, "too_close_to_tell": 1}, "on_each_pair's_order": {"agree": 3, "disagree": 0}}, "all methods": {"on_each_member's_sign": {"agree": 0, "disagree": 3}, "on_each_pair's_order": {"agree": 3, "disagree": 0}}, "HSE06-D3(BJ) against r²SCAN+rVV10": {"on_each_member's_sign": {"agree": 2, "disagree": 0, "too_close_to_tell": 1}, "on_each_pair's_order": {"agree": 3, "disagree": 0}, "mean_difference": 0.113, "mean_absolute_difference_as_percent_of_the_mean_size": 39.5, "mean_absolute_difference_in_changes_between_members_as_percent_of_their_mean_size": 18.4}, "rev-vdW-DF2 against r²SCAN+rVV10": {"on_each_member's_sign": {"agree": 2, "disagree": 0, "too_close_to_tell": 1}, "on_each_pair's_order": {"agree": 3, "disagree": 0}, "mean_difference": 0.173, "mean_absolute_difference_as_percent_of_the_mean_size": 60.5, "mean_absolute_difference_in_changes_between_members_as_percent_of_their_mean_size": 26.3}, "ωB97M-V against r²SCAN+rVV10": {"on_each_member's_sign": {"agree": 3, "disagree": 0}, "on_each_pair's_order": {"agree": 3, "disagree": 0}, "mean_difference": -0.0633, "mean_absolute_difference_as_percent_of_the_mean_size": 22.1, "mean_absolute_difference_in_changes_between_members_as_percent_of_their_mean_size": 2.6}, "RPBE against r²SCAN+rVV10": {"on_each_member's_sign": {"agree": 0, "disagree": 3}, "on_each_pair's_order": {"agree": 3, "disagree": 0}, "mean_difference": 1.44, "mean_absolute_difference_as_percent_of_the_mean_size": 501.2, "mean_absolute_difference_in_changes_between_members_as_percent_of_their_mean_size": 81.6}}}, {"quantity": "the energy for the atom to leave with its ligands, in eV", "methods_and_checks": ["A model of a step in thermal atomic layer etching. Materials and reagents are varied systematically, so this pair needn't be a known or workable etch. Each value is the energy of its equation's right side less the left, so a large positive one is a very unfavourable step. What isn't in square brackets is a gas. Each gas is the one written molecule, though some would condense or form dimers, as those of Al and Ga do strongly. Plane-wave PAW DFT, with no zero-point terms. Learned potentials proposed the structures, r²SCAN+rVV10 converged them, and any other method is a single point on those. RPBE has no dispersion term, so can put a state that dispersion binds, as it does a large adsorbed molecule, far too high. This sort missed our check against the temperatures at which chlorosilanes and TiCl₄ begin to etch fluoride powders, which tests only an order. Over 17 cases, the energy of an atom's whole removal from one flat face in r²SCAN+rVV10 put 28 of 38 like pairs (74%) in the measured order, where the mark was 75% and chance gives 50%. Those cases rest on seven slabs, and no other ligand or sort of surface was tested. With two or more ligands on the atom, one search alone can miss a far lower form. "], "members": [{"member": "ZnF₂(101)", "note": "[Zn with 2 acac] → [vacancy] + Zn(acac)₂. By a learned potential, the surface with 2 acac on its Zn atom and 2 F fewer is metastable by about 0.4 eV.", "r²SCAN+rVV10": 3.35, "HSE06-D3(BJ)": 3.01, "rev-vdW-DF2": 2.67, "RPBE": 0.18, "ωB97M-V": 3.25}, {"member": "ZnF₂(110)", "note": "[Zn with 2 acac] → [vacancy] + Zn(acac)₂. With 2 acac, 1 of the surface's own F has gone to a new site, and that state's energy includes this, on which the methods can differ much. In r²SCAN+rVV10 the vacancy can heal by 0.7 eV.", "r²SCAN+rVV10": 3.49, "HSE06-D3(BJ)": 2.9, "rev-vdW-DF2": 2.54, "RPBE": -0.64, "ωB97M-V": 3.37}, {"member": "ZnF₂(110) with one added ZnF₂ unit", "note": "[Zn with 2 acac] → [vacancy] + Zn(acac)₂. With 2 acac, the Zn atom has moved 3.0 Å from its site.", "r²SCAN+rVV10": 2.9, "HSE06-D3(BJ)": 2.42, "rev-vdW-DF2": 2.11, "RPBE": -0.4, "ωB97M-V": 2.79}], "agreement": {"margin": 0.03, "all methods but RPBE": {"on_each_member's_sign": {"agree": 3, "disagree": 0}, "on_each_pair's_order": {"agree": 2, "disagree": 1}}, "all methods": {"on_each_member's_sign": {"agree": 1, "disagree": 2}, "on_each_pair's_order": {"agree": 1, "disagree": 2}}, "HSE06-D3(BJ) against r²SCAN+rVV10": {"on_each_member's_sign": {"agree": 3, "disagree": 0}, "on_each_pair's_order": {"agree": 2, "disagree": 1}, "mean_difference": -0.47, "mean_absolute_difference_as_percent_of_the_mean_size": 14.5, "mean_absolute_difference_in_changes_between_members_as_percent_of_their_mean_size": 42.4}, "rev-vdW-DF2 against r²SCAN+rVV10": {"on_each_member's_sign": {"agree": 3, "disagree": 0}, "on_each_pair's_order": {"agree": 2, "disagree": 1}, "mean_difference": -0.807, "mean_absolute_difference_as_percent_of_the_mean_size": 24.8, "mean_absolute_difference_in_changes_between_members_as_percent_of_their_mean_size": 45.8}, "ωB97M-V against r²SCAN+rVV10": {"on_each_member's_sign": {"agree": 3, "disagree": 0}, "on_each_pair's_order": {"agree": 3, "disagree": 0}, "mean_difference": -0.11, "mean_absolute_difference_as_percent_of_the_mean_size": 3.4, "mean_absolute_difference_in_changes_between_members_as_percent_of_their_mean_size": 3.4}, "RPBE against r²SCAN+rVV10": {"on_each_member's_sign": {"agree": 1, "disagree": 2}, "on_each_pair's_order": {"agree": 1, "disagree": 2}, "mean_difference": -3.53, "mean_absolute_difference_as_percent_of_the_mean_size": 108.8, "mean_absolute_difference_in_changes_between_members_as_percent_of_their_mean_size": 162.7}}}, {"quantity": "the energy of the whole removal from this site, in eV", "methods_and_checks": ["A model of a step in thermal atomic layer etching. Materials and reagents are varied systematically, so this pair needn't be a known or workable etch. Each value is the energy of its equation's right side less the left, so a large positive one is a very unfavourable step. What isn't in square brackets is a gas. Each gas is the one written molecule, though some would condense or form dimers, as those of Al and Ga do strongly. Plane-wave PAW DFT, with no zero-point terms. Learned potentials proposed the structures, r²SCAN+rVV10 converged them, and any other method is a single point on those. RPBE has no dispersion term, so can put a state that dispersion binds, as it does a large adsorbed molecule, far too high. This sort missed our check against the temperatures at which chlorosilanes and TiCl₄ begin to etch fluoride powders, which tests only an order. Over 17 cases, the energy of an atom's whole removal from one flat face in r²SCAN+rVV10 put 28 of 38 like pairs (74%) in the measured order, where the mark was 75% and chance gives 50%. Those cases rest on seven slabs, and no other ligand or sort of surface was tested. With two or more ligands on the atom, one search alone can miss a far lower form. "], "members": [{"member": "ZnF₂(101)", "note": "[surface] + 2 Hacac → [vacancy] + Zn(acac)₂ + 2 HF.", "r²SCAN+rVV10": 2.62, "HSE06-D3(BJ)": 2.39, "rev-vdW-DF2": 2.2, "RPBE": 1.53, "ωB97M-V": 2.44}, {"member": "ZnF₂(110)", "note": "[surface] + 2 Hacac → [vacancy] + Zn(acac)₂ + 2 HF. In r²SCAN+rVV10 the vacancy can heal by 0.7 eV.", "r²SCAN+rVV10": 2.92, "HSE06-D3(BJ)": 2.49, "rev-vdW-DF2": 2.3, "RPBE": 1.3, "ωB97M-V": 2.69}, {"member": "ZnF₂(110) with one added ZnF₂ unit", "note": "[surface] + 2 Hacac → [vacancy] + Zn(acac)₂ + 2 HF.", "r²SCAN+rVV10": 1.46, "HSE06-D3(BJ)": 1.06, "rev-vdW-DF2": 0.99, "RPBE": 0.2, "ωB97M-V": 1.24}], "agreement": {"margin": 0.03, "all methods but RPBE": {"on_each_member's_sign": {"agree": 3, "disagree": 0}, "on_each_pair's_order": {"agree": 3, "disagree": 0}}, "all methods": {"on_each_member's_sign": {"agree": 3, "disagree": 0}, "on_each_pair's_order": {"agree": 2, "disagree": 1}}, "HSE06-D3(BJ) against r²SCAN+rVV10": {"on_each_member's_sign": {"agree": 3, "disagree": 0}, "on_each_pair's_order": {"agree": 3, "disagree": 0}, "mean_difference": -0.353, "mean_absolute_difference_as_percent_of_the_mean_size": 15.1, "mean_absolute_difference_in_changes_between_members_as_percent_of_their_mean_size": 13.7}, "rev-vdW-DF2 against r²SCAN+rVV10": {"on_each_member's_sign": {"agree": 3, "disagree": 0}, "on_each_pair's_order": {"agree": 3, "disagree": 0}, "mean_difference": -0.503, "mean_absolute_difference_as_percent_of_the_mean_size": 21.6, "mean_absolute_difference_in_changes_between_members_as_percent_of_their_mean_size": 13.7}, "ωB97M-V against r²SCAN+rVV10": {"on_each_member's_sign": {"agree": 3, "disagree": 0}, "on_each_pair's_order": {"agree": 3, "disagree": 0}, "mean_difference": -0.21, "mean_absolute_difference_as_percent_of_the_mean_size": 9.0, "mean_absolute_difference_in_changes_between_members_as_percent_of_their_mean_size": 3.4}, "RPBE against r²SCAN+rVV10": {"on_each_member's_sign": {"agree": 3, "disagree": 0}, "on_each_pair's_order": {"agree": 2, "disagree": 1}, "mean_difference": -1.32, "mean_absolute_difference_as_percent_of_the_mean_size": 56.7, "mean_absolute_difference_in_changes_between_members_as_percent_of_their_mean_size": 36.3}}}, {"quantity": "the energy to take up the last ligand from another reagent, in eV", "methods_and_checks": ["A model of a step in thermal atomic layer etching. Materials and reagents are varied systematically, so this pair needn't be a known or workable etch. Each value is the energy of its equation's right side less the left, so a large positive one is a very unfavourable step. What isn't in square brackets is a gas. Each gas is the one written molecule, though some would condense or form dimers, as those of Al and Ga do strongly. Plane-wave PAW DFT, with no zero-point terms. Learned potentials proposed the structures, r²SCAN+rVV10 converged them, and any other method is a single point on those. RPBE has no dispersion term, so can put a state that dispersion binds, as it does a large adsorbed molecule, far too high. This sort missed our check against the temperatures at which chlorosilanes and TiCl₄ begin to etch fluoride powders, which tests only an order. Over 17 cases, the energy of an atom's whole removal from one flat face in r²SCAN+rVV10 put 28 of 38 like pairs (74%) in the measured order, where the mark was 75% and chance gives 50%. Those cases rest on seven slabs, and no other ligand or sort of surface was tested. With two or more ligands on the atom, one search alone can miss a far lower form. "], "members": [{"member": "ZnF₂(101)", "note": "[Zn with 1 acac] + Sn(acac)₂ → [Zn with 2 acac] + SnF(acac). By a learned potential, the surface with 2 acac on its Zn atom and 2 F fewer is metastable by about 0.4 eV.", "r²SCAN+rVV10": -0.45, "HSE06-D3(BJ)": -0.37, "rev-vdW-DF2": -0.35, "RPBE": 0.49, "ωB97M-V": -0.44}, {"member": "ZnF₂(110)", "note": "[Zn with 1 acac] + Sn(acac)₂ → [Zn with 2 acac] + SnF(acac). With 2 acac, 1 of the surface's own F has gone to a new site, and that state's energy includes this, on which the methods can differ much.", "r²SCAN+rVV10": -0.35, "HSE06-D3(BJ)": -0.21, "rev-vdW-DF2": -0.25, "RPBE": 0.89, "ωB97M-V": -0.34}, {"member": "ZnF₂(110) with one added ZnF₂ unit", "note": "[Zn with 1 acac] + Sn(acac)₂ → [Zn with 2 acac] + SnF(acac). With 2 acac, the Zn atom has moved 3.0 Å from its site.", "r²SCAN+rVV10": -0.74, "HSE06-D3(BJ)": -0.63, "rev-vdW-DF2": -0.53, "RPBE": 0.36, "ωB97M-V": -0.72}], "agreement": {"margin": 0.03, "all methods but RPBE": {"on_each_member's_sign": {"agree": 3, "disagree": 0}, "on_each_pair's_order": {"agree": 3, "disagree": 0}}, "all methods": {"on_each_member's_sign": {"agree": 0, "disagree": 3}, "on_each_pair's_order": {"agree": 3, "disagree": 0}}, "HSE06-D3(BJ) against r²SCAN+rVV10": {"on_each_member's_sign": {"agree": 3, "disagree": 0}, "on_each_pair's_order": {"agree": 3, "disagree": 0}, "mean_difference": 0.11, "mean_absolute_difference_as_percent_of_the_mean_size": 21.4, "mean_absolute_difference_in_changes_between_members_as_percent_of_their_mean_size": 15.4}, "rev-vdW-DF2 against r²SCAN+rVV10": {"on_each_member's_sign": {"agree": 3, "disagree": 0}, "on_each_pair's_order": {"agree": 3, "disagree": 0}, "mean_difference": 0.137, "mean_absolute_difference_as_percent_of_the_mean_size": 26.6, "mean_absolute_difference_in_changes_between_members_as_percent_of_their_mean_size": 28.2}, "ωB97M-V against r²SCAN+rVV10": {"on_each_member's_sign": {"agree": 3, "disagree": 0}, "on_each_pair's_order": {"agree": 3, "disagree": 0}, "mean_difference": 0.0133, "mean_absolute_difference_as_percent_of_the_mean_size": 2.6, "mean_absolute_difference_in_changes_between_members_as_percent_of_their_mean_size": 2.6}, "RPBE against r²SCAN+rVV10": {"on_each_member's_sign": {"agree": 0, "disagree": 3}, "on_each_pair's_order": {"agree": 3, "disagree": 0}, "mean_difference": 1.09, "mean_absolute_difference_as_percent_of_the_mean_size": 213.0, "mean_absolute_difference_in_changes_between_members_as_percent_of_their_mean_size": 76.9}}}, {"quantity": "the energy of the whole removal from this site by that reagent, in eV", "methods_and_checks": ["A model of a step in thermal atomic layer etching. Materials and reagents are varied systematically, so this pair needn't be a known or workable etch. Each value is the energy of its equation's right side less the left, so a large positive one is a very unfavourable step. What isn't in square brackets is a gas. Each gas is the one written molecule, though some would condense or form dimers, as those of Al and Ga do strongly. Plane-wave PAW DFT, with no zero-point terms. Learned potentials proposed the structures, r²SCAN+rVV10 converged them, and any other method is a single point on those. RPBE has no dispersion term, so can put a state that dispersion binds, as it does a large adsorbed molecule, far too high. This sort missed our check against the temperatures at which chlorosilanes and TiCl₄ begin to etch fluoride powders, which tests only an order. Over 17 cases, the energy of an atom's whole removal from one flat face in r²SCAN+rVV10 put 28 of 38 like pairs (74%) in the measured order, where the mark was 75% and chance gives 50%. Those cases rest on seven slabs, and no other ligand or sort of surface was tested. With two or more ligands on the atom, one search alone can miss a far lower form. "], "members": [{"member": "ZnF₂(101)", "note": "[surface] + 2 Sn(acac)₂ → [vacancy] + Zn(acac)₂ + 2 SnF(acac).", "r²SCAN+rVV10": 2.16, "HSE06-D3(BJ)": 1.93, "rev-vdW-DF2": 1.68, "RPBE": 0.4, "ωB97M-V": 2.15}, {"member": "ZnF₂(110)", "note": "[surface] + 2 Sn(acac)₂ → [vacancy] + Zn(acac)₂ + 2 SnF(acac). In r²SCAN+rVV10 the vacancy can heal by 0.7 eV.", "r²SCAN+rVV10": 2.47, "HSE06-D3(BJ)": 2.03, "rev-vdW-DF2": 1.78, "RPBE": 0.17, "ωB97M-V": 2.4}, {"member": "ZnF₂(110) with one added ZnF₂ unit", "note": "[surface] + 2 Sn(acac)₂ → [vacancy] + Zn(acac)₂ + 2 SnF(acac).", "r²SCAN+rVV10": 1.0, "HSE06-D3(BJ)": 0.6, "rev-vdW-DF2": 0.47, "RPBE": -0.94, "ωB97M-V": 0.95}], "agreement": {"margin": 0.03, "all methods but RPBE": {"on_each_member's_sign": {"agree": 3, "disagree": 0}, "on_each_pair's_order": {"agree": 3, "disagree": 0}}, "all methods": {"on_each_member's_sign": {"agree": 2, "disagree": 1}, "on_each_pair's_order": {"agree": 2, "disagree": 1}}, "HSE06-D3(BJ) against r²SCAN+rVV10": {"on_each_member's_sign": {"agree": 3, "disagree": 0}, "on_each_pair's_order": {"agree": 3, "disagree": 0}, "mean_difference": -0.357, "mean_absolute_difference_as_percent_of_the_mean_size": 19.0, "mean_absolute_difference_in_changes_between_members_as_percent_of_their_mean_size": 14.3}, "rev-vdW-DF2 against r²SCAN+rVV10": {"on_each_member's_sign": {"agree": 3, "disagree": 0}, "on_each_pair's_order": {"agree": 3, "disagree": 0}, "mean_difference": -0.567, "mean_absolute_difference_as_percent_of_the_mean_size": 30.2, "mean_absolute_difference_in_changes_between_members_as_percent_of_their_mean_size": 14.3}, "ωB97M-V against r²SCAN+rVV10": {"on_each_member's_sign": {"agree": 3, "disagree": 0}, "on_each_pair's_order": {"agree": 3, "disagree": 0}, "mean_difference": -0.0433, "mean_absolute_difference_as_percent_of_the_mean_size": 2.3, "mean_absolute_difference_in_changes_between_members_as_percent_of_their_mean_size": 4.1}, "RPBE against r²SCAN+rVV10": {"on_each_member's_sign": {"agree": 2, "disagree": 1}, "on_each_pair's_order": {"agree": 2, "disagree": 1}, "mean_difference": -2.0, "mean_absolute_difference_as_percent_of_the_mean_size": 106.6, "mean_absolute_difference_in_changes_between_members_as_percent_of_their_mean_size": 36.7}}}]}